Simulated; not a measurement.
{"formula": "HfGeTe", "space_group": "P4/nmm", "property": "surface energy and work function", "of": {"face": "(0 0 1)", "termination": "Te, with Hf at 1.34 Å beneath it as cut"}, "method": {"name": "r²SCAN on a slab", "program": "dft", "known_error": "In our r²SCAN tests, work functions were 0.2 eV too low on average and up to 0.7 (37 faces of 16 crystals), and five elements' mean surface energies within 21% of measurement; compounds' are untested."}, "notes": ["The surface stress is rough: in our test on one face of a metal, it went from 0.8 to 1.9 N/m with the mesh and the thickness.", "Layers, chains or molecules can stay where the learned potential left them, with forces under the limit, so the outer atoms' moves are unsure.", "The cut breaks no bond between nearest neighbours.", "The slab is bare and stoichiometric. A learned potential (PET-OMat) chose its cut and starting positions, from which r²SCAN relaxed it. A reconstruction may have been missed, and no other thickness was tried.", "The values leave out spin–orbit coupling."], "caution": "Some of these results are doubtful; see the notes after them.", "values": {"surface_energy_J_per_m2": 0.062, "cleavage_energy_meV_per_A2": 7.8, "work_function_eV": 4.67, "tensile_surface_stress_averaged_over_directions_N_per_m": 0.1, "outer_atoms_move_out_from_slab_middle_A": {"Te": -0.02}}, "structure": {"origin_choice": 2, "cell": {"a": 3.731, "c": 10.238}, "sites": [["Hf", "2c", 0.25, 0.25, 0.2075], ["Ge", "2a", 0.75, 0.25, 0], ["Te", "2c", 0.25, 0.25, 0.6617]], "relaxed_in": "r²SCAN", "starting_structure": "a measured one from the Crystallography Open Database", "slab": {"atoms": 12, "thickness_A": 20.5, "surface_cell": {"a": 3.73, "b": 3.73, "gamma": 90.0}}}, "ground_state": {"method": "r²SCAN", "program": "dft", "energy_above_hull_meV_per_atom": 0, "magnetic_order": "none"}, "notes_on_the_results": {"notes": ["The face is weakly bound and r²SCAN lacks long-range dispersion forces, so its surface energy may be too low.", "The remaining notes are on the crystal's structure and ground state.", "The crystal's relaxation moved far from the starting structure.", "Its volume ends 12% larger and its cell's c ends 20% longer than in the measured structure from which it began, which is beyond the usual error."]}, "run_times": {"this_property": ["The learned potential PET-OMat, first guess at the structure, which DFT may not use (6 atoms): 11 s on 4 vCPUs (Intel Xeon).", "The learned potential PET-OMat, screening and relaxations of candidate slabs (at most 112 atoms, 12 faces): 1.9 min on 16 vCPUs (AMD EPYC).", "r²SCAN relaxation in a fixed cell (12 atoms, 100 k-points, cell with vacuum, 4 steps): 17 s on 4 vCPUs (Intel Xeon 6975P-C).", "r²SCAN single point, 2 runs: 32 s (12 atoms, 225 k-points, cell with vacuum) and 83 s (6 atoms, 1,575 k-points) on 4 vCPUs.", "Together these used 39 vCPU-minutes."]}}